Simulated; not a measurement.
{"fragment": "CHCHCHCCHCHO", "formula": "C6H5O", "face": "Ir(111)", "about": "Part of a network of reactions for the thermal atomic layer deposition of Ir on itself. The slab was cut from the crystal at rev-vdW-DF2's lattice (a = 3.859 Å), and is 11.1 Å thick, with its lowest 67% of atoms held. In rev-vdW-DF2's tests of this slab with Cl, CO and an adatom, a finer k-mesh than the energies' moved an energy of adsorption by up to 0.02 eV (1.0%), a wider cell (where the site was the same) by 0.05 eV (2.3%), and more held layers by 0.06 eV (2.9%), where the percentages are of those energies' mean size.", "method": "Plane-wave PAW DFT. rev-vdW-DF2 made the structures and vibrations, from starts that learned potentials proposed, and r²SCAN+rVV10, optB88-vdW and RPBE are single points on those structures. optB88-vdW is close kin to rev-vdW-DF2, so their agreement shows little, and RPBE has no dispersion, so it binds large fragments too weakly. A star marks what is adsorbed. Each fragment is alone in its cell on a clean face, where a film that grows is crowded and rough. Energies are electronic, with no zero-point energy unless they say so. The slab is Ir96, with its lowest 64 atoms held, in a cell of 1.03 nm² by 27.5 Å, with a dipole correction. Its k-mesh is 2×2 shifted for structures and 3×3 shifted for energies, which are extrapolated from a Gaussian smearing of 0.2 eV. Each energy had a search for lower electronic states. rev-vdW-DF2's also tested for a magnet, and the other methods have spin only where it found one. Free molecules and solids were relaxed in rev-vdW-DF2 too, in cells and meshes of their own, and each method has one cutoff for them and the slab. Atoms count as bonded within 1.22 times the sum of their covalent radii plus 0.1 Å, and hollows of different stacking aren't told apart. Wavenumbers are with the slab held still, so by the reduced mass the stretch of a bond to one of its atoms is too low, by up to about half where that atom is much the lighter.", "search": "The learned potential PET-MAD relaxed 112 starts, which were made by docking it at random sites. It then tried 96 changes to the lowest. Another learned potential relaxed 144 more starts. DFT relaxed 4 of the proposed structures.", "known_errors": ["Against 9 binding energies of H, O and small molecules on Ru, Rh and Ir, derived from measurements, the mean absolute error was 0.33 eV (29% of the mean size) in rev-vdW-DF2, 0.49 (43%) in r²SCAN+rVV10, 0.33 (29%) in optB88-vdW and 0.29 (25%) in RPBE. In rev-vdW-DF2, all of them were too strong. RPBE's error is mostly that of NH₃ and two alkanes, which it binds too weakly or not at all. In rev-vdW-DF2, 7 differences between them of over 0.2 eV (0.61 on average) were 25% off, and 100% had the right sign. So rev-vdW-DF2 missed our pass mark (0.2 eV and 25%, with differences under 50% off and 85% right in sign). Trends between faces are barely tested. No measured case had a halogen, a precursor or a large ligand, or was on Mo or a compound.", "A random 75 early fragments were searched again, about three times as hard and from another seed. In rev-vdW-DF2 that found a state over 0.1 eV lower (3% of a mean formation energy) in 6 of them, by at most 0.8 eV. The larger ones among them had had about 50 to 65 starts on PET-MAD, where later ones have 112."], "first_starts_that_became_something_else_on_PET-MAD": {"CHCHCHCCHCO* + H*": 5, "CHCCHCCHCHO* + H*": 5, "cyclo[C(CHO)CCHCHCH]* + H*": 3, "cyclo[CCH(CHO)CHCHCH]*": 3, "others": 2}, "formation_energy_eV": {"reaction": "6 CH4(g) + H2O(g) → CHCHCHCCHCHO* + 10.5 H2(g)", "rev-vdW-DF2": 5.58, "r²SCAN+rVV10": 6.03, "optB88-vdW": 5.72, "RPBE": 8.2, "range": "2.62 eV, 41% of their mean size (0.45 eV without RPBE)", "signs": "agree"}, "in_rev-vdW-DF2": {"bonded": "C to 2 Ir (×2); C to 1 Ir (×3); O to 1 Ir", "bonds_to_the_slab_Å": {"C1–Ir(s)": [2.02, 2.24], "C3–Ir(s)": [2.14], "C5–Ir(s)": [2.16], "C7–Ir(s)": [2.03, 2.32], "C8–Ir(s)": [2.19], "O12–Ir(s)": [2.11]}, "own_bonds_Å": {"C1–C3": 1.44, "C3–C5": 1.49, "C5–C7": 1.45, "C7–C8": 1.48, "C8–C10": 1.44, "C10–O12": 1.26}, "bader_charge_e": -0.69, "bader_charges_e": {"C1": -0.27, "C3": -0.06, "C5": -0.07, "C7": -0.19, "C8": -0.11, "C10": 0.82, "O12": -1.05}, "work_function_eV": {"clean": 5.75, "with_it": 4.54}, "d_band_centre_of_the_bonded_atoms_when_clean_eV": -2.13, "largest_move_of_a_slab_atom_Å": 0.12, "wavenumbers_cm-1": "118 139 223 229 265 307 333 378 420 438 475 521 536 601 727 760 840 872 903 932 967 989 1088 1114 1142 1176 1288 1320 1331 1351 1488 2849 2931 2965 2985 2992", "poses_and_their_eV_above_it_on_the_structures_mesh": [["C to 2 Ir (×2); C to 1 Ir (×3); O to 1 Ir", 0.0], ["C to 2 Ir (×2); C to 1 Ir (×4); O to 1 Ir", 0.17], ["C to 3 Ir (×2); C to 1 Ir (×3); O to 1 Ir", 0.34], ["C to 2 Ir; C to 1 Ir (×3); O to 1 Ir", 0.43]], "structure_Å": "C1 0.00 0.00 1.64; H2 -0.06 -0.97 2.17; C3 1.01 0.92 2.10; H4 1.73 0.57 2.86; C5 0.73 2.39 2.08; H6 0.00 2.75 2.83; C7 1.76 3.29 1.65; C8 1.75 4.68 2.17; H9 0.89 4.91 2.81; C10 2.96 5.29 2.68; H11 2.89 5.81 3.66; O12 4.10 5.31 2.15; Ir(s) 1.57 0.43 0.10; Ir(s) -1.24 0.45 0.11; Ir(s) 0.13 2.85 0.07; Ir(s) 2.95 2.78 0.09; Ir(s) 1.50 5.25 0.07; Ir(s) 4.29 5.18 0.05"}, "run_times": ["a search for a fragment's poses with the learned potential PET-MAD (108 atoms): 887 s on 16 vCPUs (AMD EPYC).", "relaxations with a learned potential, and not DFT (108 atoms): 13 s on one shared H100.", "rev-vdW-DF2 relaxation of a slab, 5 runs (96 to 108 atoms): 58 to 188 s each on 16 vCPUs (AMD EPYC).", "rev-vdW-DF2 single point on a slab, with a search for lower electronic states, 3 runs (96 to 108 atoms): 30 to 629 s each on 16 vCPUs (AMD EPYC).", "r²SCAN+rVV10 single point on a slab, with a search for lower electronic states, 2 runs (96 to 108 atoms): 206 to 293 s each on 16 vCPUs (AMD EPYC).", "optB88-vdW single point on a slab, with a search for lower electronic states, 2 runs (96 to 108 atoms): 52 to 103 s each on 16 vCPUs (AMD EPYC).", "RPBE single point on a slab, with a search for lower electronic states, 2 runs (96 to 108 atoms): 39 to 90 s each on 16 vCPUs (AMD EPYC).", "rev-vdW-DF2 force constants of an adsorbate by finite differences in the DFT code, 2 runs (108 atoms): 1,146 to 1,261 s each on 16 vCPUs (AMD EPYC)."]}